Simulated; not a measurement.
{"guest": "C", "face": "Ti₅Si₃(0001)", "about": "C in place of Ti, from the face inwards. That bears on whether it gathers at the face of a growing film of Ti5Si3, or is buried in it. The face was cut from the crystal with a = 7.44, c = 5.10 Å, with Si and Ti outermost. In r²SCAN+rVV10 a thinner clean slab has a lower magnetic state, which isn't used.", "method": "Plane-wave PAW DFT in VASP 6.6.1, with its usual datasets at 450 eV. rev-vdW-DF2 made the structures, from the proposals of the learned potential PET-MAD. RPBE, BEEF-vdW and r²SCAN+rVV10 are single points on those, with all lengths scaled to each one's own lattice. The face is an ideal one, in a small cell with no other defect, and energies are electronic unless they say otherwise. The slab is Ti28Si18, 12.8 Å thick with its lowest 16 atoms held, in a cell of 0.48 nm² by 26.3 Å. Its k-mesh is 3×3 for structures and 5×5 for energies, which are extrapolated from a Gaussian smearing of 0.2 eV, and have a dipole correction. The slab's runs have no spin, and each state was tested for a magnet from one start in rev-vdW-DF2. Against rev-vdW-DF2's, lengths are +1.1% in RPBE, +0.2% in BEEF-vdW, +0.0% in r²SCAN+rVV10. The guest is counted from CH4 less 2 H2, in the gas, and the atom that it replaces from solid Ti, which needn't be in equilibrium with this compound.", "search": "One Ti atom was replaced in each of 4 of its planes, which belong to 2 unlike sublattices. Energies are compared within each. At each site, PET-MAD relaxed 32 starts up to 1.5 Å off the site, and DFT the lowest one or two that stayed within 2.4 Å of it and left the other atoms on theirs. Any structure in which whole planes of the film had slid was set aside, even if lower, since these values are for the unfaulted film. The guest may be lower between the atoms, on top of the face, or where a neighbour has filled the site, none of which is sought here, and nor is any barrier.", "known_errors": ["Our check against measurements, mostly quoted ones, had only lone atoms in pure metals, with no halogen and only two on a lattice site. It added the interstitials' zero-point energies. For the deepest H's energy against the enthalpy of solution in the bulk, in 14 cases (H), rev-vdW-DF2 was off by a mean 0.11 eV (24% of their mean size), and by 21% in the changes between them, which met our mark. The first figure is 42% in RPBE, 52% in BEEF-vdW and 23% in r²SCAN+rVV10. For the face's state against the deepest, beside the enthalpy of segregation, in 15 cases (C, S, Si and H), rev-vdW-DF2 was off by a mean 0.29 eV (23% of their mean size), and by 56% in the changes between them, which missed our mark. The first figure is 25% in RPBE, 25% in BEEF-vdW and 30% in r²SCAN+rVV10. Those on a lattice site were off by 0.70 eV (50%) and 0.75 eV (79%), against measurements that we had marked beforehand as weak.", "In random samples, the differences between a case's states and tops moved by a mean 0.01 eV (1% of their mean size) and at most 0.10 eV, in 174 cases, with two more k-points each way in rev-vdW-DF2. Lone atoms' formation energies then moved by a mean 0.01 eV (1% of their mean size) and at most 0.14 eV, in 171 cases. The Bader charges' grid wasn't tested.", "Our DFT code, a second code with its own datasets, differed on the energies between states and tops by a mean 0.02 eV (1% of their mean size) and at most 0.14 eV, in 122 cases, and in r²SCAN+rVV10 by a mean 0.02 eV (1% of their mean size) and at most 0.15 eV, in 122 cases. It didn't repeat the formation energies.", "On lattice sites, a larger slab moved those differences in rev-vdW-DF2 by a mean 0.11 eV (13% of their mean size) and at most 0.53 eV, in 18 cases, and the formation energies by a mean 0.09 eV (5% of their mean size) and at most 0.59 eV, in 20 cases.", "Between the atoms, a larger slab moved those differences in rev-vdW-DF2 by a mean 0.08 eV (4% of their mean size) and at most 0.37 eV, in 9 cases, and the formation energies by a mean 0.05 eV (4% of their mean size) and at most 0.20 eV, in 9 cases.", "With three times the starts, on the same potential, 1 of 119 states and 1 of 15 tops were new or over 0.05 eV lower."], "sites": [{"site_under_the_outermost_atoms_Å": 0.2, "sublattice": "A", "the_guest_lies": "beside or over the vacancy, rather than in it", "formation_energy_eV": {"rev-vdW-DF2": 1.45, "RPBE": 1.97, "BEEF-vdW": 1.7, "r²SCAN+rVV10": 1.72, "range": "0.52 eV, 30% of their mean size", "signs": "agree"}, "energy_over_that_at_5.1_Å_eV": {"rev-vdW-DF2": -1.79, "RPBE": -1.72, "BEEF-vdW": -1.87, "r²SCAN+rVV10": -1.88, "range": "0.16 eV, 9% of their mean size", "signs": "agree"}, "in_rev-vdW-DF2": {"move_off_the_site_Å": 2.26, "height_over_the_clean_face's_outermost_atoms_Å": -1.41, "nearest_neighbours_Å": {"Ti": [2.05, 2.05, 2.1, 2.1, 2.17]}, "bader_charge_e": -1.65, "largest_move_of_a_film_atom_Å": 0.39, "it_and_its_neighbours_Å": "C 0.00 0.00 -1.41; Ti -0.72 1.49 -0.21; Ti -0.72 -1.49 -0.21; Ti 0.88 -1.51 -2.57; Ti 0.88 1.51 -2.57; Ti -1.82 0.00 -2.58"}}, {"site_under_the_outermost_atoms_Å": 1.1, "sublattice": "B", "the_guest_lies": "beside or over the vacancy, rather than in it", "formation_energy_eV": {"rev-vdW-DF2": 4.99, "RPBE": 5.53, "BEEF-vdW": 5.22, "r²SCAN+rVV10": 5.6, "range": "0.61 eV, 11% of their mean size", "signs": "agree"}, "energy_over_that_at_3.8_Å_eV": {"rev-vdW-DF2": -0.02, "RPBE": 0.07, "BEEF-vdW": -0.02, "r²SCAN+rVV10": 0.1, "range": "0.12 eV, of values near zero", "signs": "too near zero to tell"}, "in_rev-vdW-DF2": {"move_off_the_site_Å": 1.19, "height_over_the_clean_face's_outermost_atoms_Å": -1.41, "nearest_neighbours_Å": {"Si": [1.97, 1.98, 1.99], "Ti": [2.15, 2.24]}, "bader_charge_e": -2.23, "largest_move_of_a_film_atom_Å": 0.8, "it_and_its_neighbours_Å": "C 0.00 0.00 -1.41; Si -1.36 -0.69 -2.65; Si -1.52 0.92 -0.54; Si 1.58 -0.30 -0.24; Ti -0.71 -1.71 -0.32; Ti 1.11 -1.52 -2.62"}}, {"site_under_the_outermost_atoms_Å": 3.8, "sublattice": "B", "the_guest_lies": "beside or over the vacancy, rather than in it", "formation_energy_eV": {"rev-vdW-DF2": 5.01, "RPBE": 5.45, "BEEF-vdW": 5.24, "r²SCAN+rVV10": 5.5, "range": "0.49 eV, 9% of their mean size", "signs": "agree"}, "in_rev-vdW-DF2": {"move_off_the_site_Å": 1.25, "height_over_the_clean_face's_outermost_atoms_Å": -4.4, "nearest_neighbours_Å": {"Si": [1.97, 2.08, 2.28], "Ti": [2.07, 2.12]}, "bader_charge_e": -1.86, "largest_move_of_a_film_atom_Å": 0.3, "it_and_its_neighbours_Å": "C 0.00 0.00 -4.40; Si -0.26 1.78 -5.19; Ti 1.87 0.20 -5.24; Si 1.07 -0.88 -2.84; Ti -1.00 -0.39 -6.23; Si 0.39 -2.15 -5.04"}}, {"site_under_the_outermost_atoms_Å": 5.1, "sublattice": "A", "the_guest_lies": "beside or over the vacancy, rather than in it", "formation_energy_eV": {"rev-vdW-DF2": 3.24, "RPBE": 3.68, "BEEF-vdW": 3.57, "r²SCAN+rVV10": 3.6, "range": "0.44 eV, 12% of their mean size", "signs": "agree"}, "in_rev-vdW-DF2": {"move_off_the_site_Å": 2.32, "height_over_the_clean_face's_outermost_atoms_Å": -3.78, "nearest_neighbours_Å": {"Ti": [2.1, 2.1, 2.13, 2.14, 2.14]}, "bader_charge_e": -1.64, "largest_move_of_a_film_atom_Å": 0.16, "it_and_its_neighbours_Å": "C 0.00 0.00 -3.78; Ti 0.92 1.48 -2.62; Ti 0.92 -1.48 -2.62; Ti -1.75 0.00 -2.57; Ti -0.81 -1.50 -5.08; Ti -0.81 1.50 -5.08"}}], "run_times": ["rev-vdW-DF2 single points on a crystal at several volumes in VASP, 2 runs (2 to 16 atoms): 539 to 1,258 s each on 16 vCPUs (AMD EPYC, Intel Xeon).", "RPBE single points on a crystal at several volumes in VASP, 2 runs (2 to 16 atoms): 63 to 595 s each on 16 vCPUs (AMD EPYC).", "BEEF-vdW single points on a crystal at several volumes in VASP, 2 runs (2 to 16 atoms): 542 to 1,285 s each on 16 vCPUs (AMD EPYC, Intel Xeon).", "r²SCAN+rVV10 single points on a crystal at several volumes in VASP, 2 runs (2 to 16 atoms): 160 to 1,272 s each on 16 vCPUs (AMD EPYC, Intel Xeon).", "a search with the learned potential PET-MAD, 5 runs (46 atoms): 35 to 80 s each on 16 vCPUs (AMD EPYC, Intel Xeon).", "rev-vdW-DF2 relaxation of a slab in VASP, with the learned potential PET-MAD choosing the steps, 9 runs (46 atoms): 487 to 1,148 s each on 16 vCPUs (AMD EPYC, Intel Xeon).", "rev-vdW-DF2 single point on a slab in VASP, with Bader's charges by critic2, 8 runs (46 atoms): 552 to 1,152 s each on 16 vCPUs (AMD EPYC, Intel Xeon).", "RPBE, BEEF-vdW and r²SCAN+rVV10 single points on a slab in VASP, 5 runs (46 atoms): 3,255 to 5,155 s each on 16 vCPUs (AMD EPYC, Intel Xeon).", "rev-vdW-DF2 test for spin in VASP, 5 runs (46 atoms): 1,399 to 7,104 s each on 16 vCPUs (AMD EPYC, Intel Xeon).", "rev-vdW-DF2 relaxation of a molecule, and its single points in four functionals, in VASP, 2 runs (2 to 5 atoms): 132 to 153 s each on 16 vCPUs (AMD EPYC)."]}